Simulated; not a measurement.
{"formula": "CaTiGeO5", "space_group": "C2/c", "property": "band gap under pressure", "method": {"name": "r²SCAN, from cells of slightly less and more volume with the shape and atoms relaxed, at 0 K", "program": "dft", "known_error": "In our tests of r²SCAN on nine mostly stiff crystals without moments, the gap's dE/d ln V was on average 1.0 eV from the measured one and its dE/dP 7 meV per GPa, though a soft crystal's error per GPa can be many times that."}, "notes": ["The remaining notes are on the crystal's structure and ground state.", "In a wide-gap oxide of Ti, V, Nb, Ta, Mo or W, the gap in r²SCAN is typically 0 to 15% below the measured edge of absorption, by our tests."], "caution": "Some of these results are doubtful; see the notes after them.", "structure": {"cell": {"a": 6.668, "b": 8.882, "c": 7.132, "beta": 113.66}, "sites": [["Ca", "4e", 0, 0.3257, 0.25], ["Ti", "4a", 0, 0, 0], ["Ge", "4e", 0, 0.6815, 0.25], ["O", "4e", 0, 0.067, 0.25], ["O", "8f", 0.1056, 0.2087, 0.6066], ["O", "8f", 0.1901, 0.4423, 0.9212]], "relaxed_in": "r²SCAN", "starting_structure": "a calculated one from the Materials Project"}, "values": {"gap_slope_with_pressure_meV_per_GPa": 25.0, "gap_slope_with_log_volume_eV": -2.95, "least_direct_gap_slope_with_log_volume_eV": -0.98, "hydrostatic_bulk_modulus_GPa": 118}, "ground_state": {"method": "r²SCAN", "program": "dft", "energy_above_hull_meV_per_atom": 0, "band_gap_eV": 3.27, "magnetic_order": "none"}, "notes_on_the_results": {"notes": ["With 2% less and more volume (steps of 0.02 in ln V), and the shape and atoms relaxed, the pressure changes by +2.47 and −2.26 GPa, which is a bulk modulus of 118 GPa. Each 1% of volume changes a by 0.54%, b by 0.20% and c by 0.38%, and the angles too.", "The r²SCAN gap changes by +61 meV when squeezed and by −58 meV when stretched, so dE/d ln V is −2.95 eV and dE/dP is 25.0 meV per GPa.", "The least direct gap changes by +20 meV when squeezed and by −20 meV when stretched, so its dE/d ln V is −0.98 eV and its dE/dP is 8.3 meV per GPa.", "A slope of under 1 eV in the volume is within the method's error, so even its sign is unsure."]}, "run_times": {"this_property": ["r²SCAN relaxation in a fixed cell, 7 runs (16 atoms, 245 k-points): from 20 s (4 steps) to 60 s (5 steps) on 16 vCPUs, summing to 4.2 min.", "r²SCAN single point with band energies, 2 runs (16 atoms, 48 k-points, bands at 53 k-points): 15 s each on 4 vCPUs (AMD EPYC).", "r²SCAN single point with band energies (16 atoms, 48 k-points, bands at 62 k-points): 5 s on 16 vCPUs (AMD EPYC).", "Together these used 71 vCPU-minutes."]}}